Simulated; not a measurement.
{"formula": "ScZr2Cu2", "space_group": "P4/mbm", "property": "plasma frequency and Fermi velocity", "method": {"name": "r²SCAN", "program": "The DFT code and BoltzTraP2 26.3.1", "known_error": "In our tests on 28 metals, its plasma frequencies missed the measured ones by 13% in the median and were mostly too high, most of all in the magnets Fe and FeSn, at 1.7 and 2.6 times the measured."}, "notes": ["BoltzTraP2 interpolated the bands from 126 irreducible k-points. The sums over the Fermi surface are at 300 K, without spin–orbit coupling. The plasma frequency is Drude's, unscreened. All electrons are taken to have one mean free path λ, which isn't calculated. Correlations that make electrons heavier are left out."], "structure": {"cell": {"a": 7.447, "c": 3.364}, "sites": [["Sc", "2a", 0, 0, 0], ["Zr", "4h", 0.1709, 0.6709, 0.5], ["Cu", "4g", 0.3775, 0.8775, 0]], "relaxed_in": "r²SCAN", "starting_structure": "a calculated one from the Alexandria database"}, "values": {"plasma_frequency_eV": 2.31, "rms_fermi_velocity_1e5_m_per_s": 1.93, "resistivity_times_mean_free_path_1e-16_ohm_m2": 19.6, "lowest_plasma_frequency_eV": 2.11, "highest_plasma_frequency_eV": 2.66, "resistivity_times_mean_free_path_along_best_axis_1e-16_ohm_m2": 14.5, "resistivity_times_mean_free_path_along_worst_axis_1e-16_ohm_m2": 23.7}, "ground_state": {"method": "r²SCAN", "program": "dft", "energy_above_hull_meV_per_atom": 77, "magnetic_order": "none"}, "notes_on_the_results": {"notes": ["The plasma frequency is 2.11 eV in the ab plane and 2.66 along c, with a root mean square of 2.31. On their own k-mesh, these sums have 1.02 states per eV and atom at the Fermi level.", "The resistivity times λ is 23.7 × 10⁻¹⁶ Ω m² in the ab plane and 14.5 along c, with a harmonic mean of 19.6."]}, "run_times": {"this_property": ["r²SCAN single point with band energies (10 atoms, 252 k-points, bands at 54 k-points): 26 s on 4 vCPUs (Intel Xeon).", "r²SCAN single point with band energies, 2 runs (10 atoms, 252 k-points): 6 s (bands at 126 k-points) and 9 s (bands at 320 k-points) on 16 vCPUs (AMD EPYC).", "BoltzTraP2, band interpolation and Boltzmann transport, 2 runs (10 atoms, 13 bands): 3 s (54 irreducible k-points) and 4 s (126 irreducible k-points) on 4 vCPUs (AMD EPYC).", "Together these used 6.2 vCPU-minutes."]}}